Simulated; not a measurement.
{"material": "amorphous SiO₂/largely crystalline HfO₂ with an oxide layer of 50% Hg and 50% Ta", "family": "dipole layers between amorphous silica and largely crystalline hafnia", "design": {"dopant": "Hg", "codopant": "Ta", "share": 50}, "added_cations_1e14_per_cm2": {"Hg": 3.63, "Ta": 3.63}, "method": "Learned potentials made this structure. NEP89 quenched the two films, and PET-MAD relaxed them, and then, with every mass set to 25 u, melted the middle of the stack at 5000 K, held it at 3200 K for 4.5 ps, cooled it to 1400 K in 9 ps and then to 100 K, and relaxed it. r²SCAN at 500 eV (PAW, Γ point, dipole correction) then relaxed it for up to 12 steps, towards 0.12 eV/Å. Atoms tagged 0 stayed where the potentials put them, and those tagged 2 moved as one body. The undoped stacks' and crystalline oxides' values were calculated beforehand in the DFT code, with the same PAW files. A threshold shift is the vacuum step of a blank, which is the same stack with a layer of HfO₂, less this stack's.", "check_against_measurements": "This method missed its check: for six elements, differences between mean shifts were 0.32 V off, where 0.25 was allowed and predicting no change gives 0.44. That supports a large change's direction, and not its size. The other quantities are unchecked. No measured shift was compared for Hg.", "limits": "There is no silicon channel, gate metal or fixed charge, and the layer was put at the interface by hand. The potentials have no explicit long-range electrostatics. PET-MAD's energies favour large dipoles more than r²SCAN's do, so it probably exaggerates differences between layers. The slab's free faces can set its gap. The melt's height is fixed by an assumed volume for each oxide, which the added thickness mostly repeats.", "note": "This is one small glass. Its step scatters from glass to glass by 0.6 to 1.2 V, depending on the layer, so only the mean of many is a prediction. A state's shares are as the DFT code divides it among the atoms, and another division would give other shares.", "zero_of_the_shifts": "The blank only adds HfO₂ to HfO₂, which should shift nothing, yet its vacuum step lies 0.26 ± 0.05 V from that of the stack with no layer, for an unknown cause. So the zero of these shifts is unsure by about that much, and those from the blank were mostly more negative than the measured ones.", "r2SCAN": {"vacuum_step_hafnia_less_silica_eV": -1.91, "slab_gap_eV": 2.735, "highest_filled_state_shares": {"O": 0.89, "Si": 0.02, "Hf": 0.02, "Hg": 0.08, "Ta": 0.0}, "lowest_empty_state_shares": {"O": 0.46, "Si": 0.01, "Hf": 0.05, "Hg": 0.45, "Ta": 0.04}, "threshold_shift_V": 0.052, "largest_force_left_eV_per_angstrom": 0.048, "dopants": {"Hg": {"effective_coordination_number": 2.2, "oxygen_bond_angstrom": 2.038, "share_of_its_oxygens_on_Si": 0.25, "share_of_its_oxygens_on_Hf": 0.38}, "Ta": {"effective_coordination_number": 4.73, "oxygen_bond_angstrom": 1.921, "share_of_its_oxygens_on_Si": 0.3, "share_of_its_oxygens_on_Hf": 0.55}}, "Si_O_Si_bridges": 43, "oxygens_on_one_Si": 10, "O_O_bonds": 0}, "structure_from_the_learned_potentials": {"cell_angstrom": [10.5, 10.5, 30.0], "elements": "O O Si O Si O O O O O Si Si O O O O O O O Si O O Si O O O O O Si O O O O Si O Si O Si O O Si O O O Si O O O Si O Si Si Si Si Si O O O O O O O O O Si Si Si Si O Si O Si Hf O O O Hf Hf O O O O O O Hf Hf O O O O O O O O O O O O O O O Hf Hf O O Hf Hf O O Hf Hf O O O Hf O O Hf Hf Hf O Hf O O O O O Hf O O Hf Hf O Hf O O O O Hf Hf O O Hf Hf Hg Ta O O O Hg O O Hg O Hg O O Ta O O O O O Ta Ta O", "tags": "0001001101111000001110110011010100000101011001001011111111001111100000001122122121212221211112212222221121111222212211221121211222112111121211121111111111111111111111", "positions_angstrom": [[3.497, 2.172, 6.575], [4.709, 10.22, 8.902], [0.591, 2.062, 8.937], [7.415, 2.574, 9.467], [2.102, 1.363, 6.585], [1.678, 7.81, 5.477], [0.601, 1.921, 10.545], [3.656, 3.359, 12.04], [9.574, 1.588, 8.593], [8.325, 0.559, 10.905], [7.055, 4.032, 10.004], [9.737, 4.965, 11.506], [5.943, 4.199, 11.16], [1.025, 2.388, 5.92], [9.637, 4.157, 6.668], [4.038, 8.484, 6.129], [7.383, 0.137, 8.544], [5.687, 0.768, 6.735], [4.906, 7.816, 11.09], [4.505, 4.672, 11.721], [0.016, 5.881, 10.398], [10.448, 8.305, 9.21], [4.616, 1.024, 9.862], [8.424, 4.494, 10.711], [1.365, 6.654, 7.858], [8.922, 6.267, 8.289], [8.512, 7.496, 10.727], [2.368, 7.794, 10.124], [2.509, 8.99, 6.235], [0.602, 0.104, 18.25], [2.26, 10.498, 5.71], [3.243, 1.152, 10.68], [4.19, 7.248, 8.506], [8.236, 1.189, 9.412], [9.948, 6.637, 5.942], [6.011, 10.142, 7.876], [7.526, 5.428, 6.248], [3.852, 7.114, 10.088], [5.747, 3.474, 6.65], [6.556, 9.44, 12.186], [4.978, 2.168, 7.19], [9.327, 5.942, 12.737], [0.033, 3.762, 12.206], [4.911, 2.234, 8.833], [9.001, 5.64, 6.797], [6.99, 7.066, 12.768], [5.216, 6.1, 6.61], [1.629, 1.094, 8.134], [0.388, 2.179, 12.137], [0.963, 3.523, 8.297], [5.75, 8.079, 12.464], [9.567, 6.981, 9.606], [6.963, 0.437, 11.82], [3.258, 1.805, 12.186], [8.539, 7.336, 12.371], [3.768, 5.569, 10.579], [4.789, 8.047, 13.763], [1.786, 1.812, 12.836], [6.573, 4.87, 8.703], [2.074, 9.091, 7.788], [0.039, 8.617, 16.631], [5.801, 1.088, 10.933], [0.258, 2.643, 20.081], [4.21, 0.861, 13.041], [10.072, 10.094, 17.09], [6.244, 4.941, 7.096], [4.938, 7.596, 7.138], [1.471, 7.997, 8.783], [6.199, 8.6, 7.41], [1.042, 6.544, 6.259], [1.518, 5.007, 5.975], [0.704, 3.779, 6.695], [9.933, 9.488, 20.225], [4.682, 5.267, 20.904], [6.445, 6.634, 22.708], [9.945, 4.111, 22.518], [6.3, 4.025, 20.294], [8.195, 5.518, 23.0], [8.191, 9.398, 24.453], [8.264, 0.29, 20.691], [6.445, 4.109, 22.516], [6.341, 5.412, 18.782], [2.945, 6.633, 22.709], [8.714, 10.169, 18.05], [4.694, 5.519, 23.0], [1.193, 0.271, 22.985], [8.198, 6.959, 24.52], [4.747, 2.754, 20.272], [9.944, 1.39, 22.7], [5.98, 7.737, 19.678], [6.458, 2.636, 18.484], [2.652, 2.449, 19.11], [5.395, 0.535, 16.729], [4.692, 9.398, 24.457], [4.695, 6.958, 24.523], [3.492, 4.978, 18.595], [6.442, 9.362, 22.504], [4.693, 4.145, 24.469], [9.945, 6.636, 22.698], [4.692, 1.703, 24.514], [9.945, 9.365, 22.502], [6.445, 8.108, 24.09], [4.514, 1.73, 18.285], [4.711, 10.307, 20.88], [2.945, 9.359, 22.503], [7.832, 6.735, 19.271], [9.899, 4.339, 20.423], [8.096, 5.384, 20.899], [8.252, 2.604, 15.285], [1.194, 5.519, 22.998], [9.945, 8.106, 24.085], [1.195, 4.145, 24.47], [1.194, 1.702, 24.516], [1.242, 5.101, 20.831], [2.945, 8.108, 24.091], [2.944, 1.386, 22.698], [3.344, 10.445, 18.435], [0.827, 2.123, 18.304], [9.945, 2.852, 24.098], [6.444, 2.851, 24.096], [9.563, 5.559, 18.735], [2.998, 9.51, 20.229], [8.193, 4.144, 24.472], [2.477, 5.209, 14.773], [2.943, 4.109, 22.515], [0.072, 7.986, 19.198], [4.422, 5.965, 16.282], [4.693, 0.27, 22.984], [1.19, 6.958, 24.52], [6.444, 1.386, 22.702], [6.803, 9.409, 17.075], [2.75, 4.483, 16.692], [8.194, 1.703, 24.518], [4.658, 6.705, 18.441], [1.201, 10.264, 20.85], [1.041, 3.546, 16.976], [8.297, 8.256, 20.556], [1.193, 9.397, 24.456], [3.071, 4.065, 20.35], [8.194, 0.272, 22.985], [6.439, 0.094, 18.836], [3.285, 7.765, 19.479], [6.554, 9.415, 20.477], [2.944, 2.852, 24.094], [9.094, 4.361, 15.618], [8.634, 1.008, 14.515], [7.923, 7.723, 17.579], [9.821, 6.146, 15.935], [10.128, 0.521, 15.778], [0.554, 8.137, 14.152], [3.892, 2.835, 16.782], [9.236, 2.254, 17.963], [2.994, 9.18, 16.738], [4.592, 5.518, 13.115], [4.794, 0.828, 14.887], [7.655, 10.092, 15.41], [9.85, 1.345, 13.055], [7.924, 1.583, 19.032], [5.159, 8.249, 17.168], [2.454, 7.957, 15.028], [1.744, 6.337, 17.36], [9.336, 8.523, 13.15], [7.2, 1.183, 13.218], [3.82, 6.497, 14.598], [0.036, 6.861, 17.541], [8.105, 2.92, 20.392]]}, "structure_after_r2SCAN": {"cell_angstrom": [10.5, 10.5, 30.0], "elements": "O O Si O Si O O O O O Si Si O O O O O O O Si O O Si O O O O O Si O O O O Si O Si O Si O O Si O O O Si O O O Si O Si Si Si Si Si O O O O O O O O O Si Si Si Si O Si O Si Hf O O O Hf Hf O O O O O O Hf Hf O O O O O O O O O O O O O O O Hf Hf O O Hf Hf O O Hf Hf O O O Hf O O Hf Hf Hf O Hf O O O O O Hf O O Hf Hf O Hf O O O O Hf Hf O O Hf Hf Hg Ta O O O Hg O O Hg O Hg O O Ta O O O O O Ta Ta O", "tags": "0001001101111000001110110011010100000101011001001011111111001111100000001122122121212221211112212222221121111222212211221121211222112111121211121111111111111111111111", "positions_angstrom": [[3.497, 2.172, 6.575], [4.709, 10.22, 8.902], [0.591, 2.062, 8.937], [7.411, 2.574, 9.492], [2.102, 1.363, 6.585], [1.678, 7.81, 5.477], [0.599, 1.964, 10.545], [3.756, 3.352, 12.101], [9.574, 1.588, 8.593], [8.336, 0.571, 10.903], [7.073, 4.047, 10.008], [9.754, 5.013, 11.491], [5.983, 4.262, 11.182], [1.025, 2.388, 5.92], [9.637, 4.157, 6.668], [4.038, 8.484, 6.129], [7.383, 0.137, 8.544], [5.687, 0.768, 6.735], [4.925, 7.826, 11.041], [4.534, 4.707, 11.743], [0.026, 5.928, 10.391], [10.448, 8.305, 9.21], [4.602, 1.029, 9.85], [8.465, 4.485, 10.695], [1.365, 6.654, 7.858], [8.922, 6.267, 8.289], [8.475, 7.495, 10.694], [2.369, 7.792, 10.125], [2.509, 8.99, 6.235], [0.602, 0.342, 18.141], [2.26, 10.498, 5.71], [3.22, 1.206, 10.646], [4.19, 7.248, 8.506], [8.236, 1.189, 9.412], [9.948, 6.637, 5.942], [6.011, 10.142, 7.876], [7.526, 5.428, 6.248], [3.848, 7.104, 10.077], [5.747, 3.474, 6.65], [6.606, 9.465, 12.128], [4.978, 2.168, 7.19], [9.303, 5.979, 12.714], [0.112, 3.861, 12.195], [4.911, 2.234, 8.833], [9.001, 5.64, 6.797], [6.977, 7.107, 12.761], [5.216, 6.1, 6.61], [1.629, 1.094, 8.134], [0.411, 2.273, 12.121], [0.963, 3.523, 8.297], [5.762, 8.132, 12.402], [9.556, 6.996, 9.591], [6.965, 0.474, 11.793], [3.257, 1.822, 12.162], [8.52, 7.371, 12.339], [3.767, 5.562, 10.584], [4.779, 8.208, 13.675], [1.793, 1.884, 12.828], [6.573, 4.87, 8.703], [2.074, 9.091, 7.788], [-0.026, 8.899, 16.469], [5.775, 1.102, 10.934], [0.226, 2.982, 19.885], [4.119, 0.766, 12.988], [10.04, 10.361, 16.994], [6.244, 4.941, 7.096], [4.938, 7.596, 7.138], [1.471, 7.997, 8.783], [6.199, 8.6, 7.41], [1.042, 6.544, 6.259], [1.518, 5.007, 5.975], [0.704, 3.779, 6.695], [9.862, 9.77, 20.073], [4.619, 5.585, 20.755], [6.384, 6.946, 22.569], [9.884, 4.423, 22.379], [6.246, 4.339, 20.159], [8.134, 5.83, 22.861], [8.13, 9.71, 24.315], [8.205, 0.607, 20.577], [6.384, 4.421, 22.377], [6.291, 5.736, 18.666], [2.884, 6.945, 22.57], [8.71, 10.43, 18.003], [4.633, 5.831, 22.861], [1.132, 0.583, 22.847], [8.137, 7.271, 24.381], [4.685, 3.082, 20.115], [9.883, 1.702, 22.561], [5.95, 8.086, 19.491], [6.428, 2.968, 18.364], [2.599, 2.758, 18.941], [5.492, 0.883, 16.615], [4.631, 9.711, 24.319], [4.634, 7.27, 24.384], [3.393, 5.313, 18.467], [6.381, 9.674, 22.365], [4.632, 4.457, 24.33], [9.884, 6.948, 22.559], [4.631, 2.015, 24.376], [9.884, 9.677, 22.363], [6.384, 8.42, 23.951], [4.494, 2.062, 18.124], [4.639, 10.628, 20.73], [2.884, 9.671, 22.365], [7.793, 7.052, 19.177], [9.859, 4.651, 20.284], [8.041, 5.694, 20.767], [8.118, 2.829, 15.185], [1.132, 5.831, 22.86], [9.884, 8.418, 23.946], [1.134, 4.457, 24.332], [1.133, 2.014, 24.378], [1.181, 5.426, 20.699], [2.884, 8.42, 23.952], [2.883, 1.698, 22.559], [3.333, 10.762, 18.233], [0.788, 2.375, 18.129], [9.884, 3.164, 23.959], [6.383, 3.164, 23.957], [9.468, 5.816, 18.584], [2.93, 9.858, 20.05], [8.132, 4.457, 24.333], [2.382, 5.482, 14.665], [2.882, 4.421, 22.376], [-0.076, 8.238, 19.058], [4.365, 6.22, 16.196], [4.632, 0.582, 22.845], [1.129, 7.27, 24.381], [6.383, 1.698, 22.563], [6.785, 9.659, 17.004], [2.649, 4.758, 16.574], [8.133, 2.015, 24.379], [4.608, 7.006, 18.312], [1.134, 10.568, 20.707], [0.978, 3.746, 16.756], [8.211, 8.579, 20.461], [1.132, 9.71, 24.318], [3.001, 4.377, 20.201], [8.133, 0.584, 22.846], [6.411, 0.417, 18.722], [3.238, 8.121, 19.303], [6.487, 9.741, 20.353], [2.883, 3.164, 23.955], [8.981, 4.587, 15.471], [8.599, 1.234, 14.467], [7.958, 7.984, 17.454], [9.666, 6.394, 15.762], [10.114, 0.867, 15.742], [0.572, 8.289, 14.022], [3.877, 3.157, 16.636], [9.19, 2.522, 17.832], [2.958, 9.492, 16.558], [4.585, 5.615, 13.1], [4.787, 0.95, 14.794], [7.706, 10.274, 15.363], [9.82, 1.486, 13.014], [7.879, 1.898, 18.927], [5.131, 8.529, 17.012], [2.447, 8.216, 14.913], [1.562, 6.554, 17.201], [9.32, 8.576, 13.075], [7.156, 1.271, 13.17], [3.786, 6.705, 14.503], [-0.132, 7.137, 17.353], [8.06, 3.228, 20.284]]}, "run_times": ["melt and quench of 2 cells with the learned potential PET-MAD, 64 runs (166 atoms): 2,967 to 5,848 s each on 4 vCPUs (AMD EPYC, Intel Xeon).", "r²SCAN relaxation, 120 runs (166 atoms): 178 to 1,209 s each on 16 vCPUs (AMD EPYC, Intel Xeon).", "HSE06 single point, 3 runs (166 atoms): 631 to 930 s each on 16 vCPUs (AMD EPYC, Intel Xeon)."]}